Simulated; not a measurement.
{"formula": "MgAuF6", "space_group": "C2/c", "property": "effective masses", "method": {"name": "r²SCAN without spin–orbit coupling or phonons, as the bare bands' conductivity masses, averaged over each edge's carriers at 300 K", "program": "The DFT code and BoltzTraP2 26.3.1"}, "notes": ["A carrier's mass is the harmonic mean over directions.", "The distance to the next band is the least at one k-point, among the states within 0.1 eV of the edge.", "Spin–orbit coupling on its heavy atoms can change the masses markedly.", "The moments are held in their order, which a real crystal may have lost at 300 K. Another order, even of nearly the same energy, can halve or double a heavy mass.", "Values are capped at 50 mₑ. A heavier mass is only rough, and the interpolation's noise can make it far too light.", "Coordinates of k are in the reciprocal axes of the conventional cell.", "The remaining notes are on the crystal's structure and ground state.", "r²SCAN can choose the wrong magnetic order, or give one to a crystal that really has none."], "caution": "Some of these results are doubtful; see the notes after them.", "structure": {"cell": {"a": 4.888, "b": 8.642, "c": 9.437, "beta": 90.93}, "sites": [["Mg", "4e", 0, 0.3241, 0.25], ["Au", "4a", 0, 0, 0], ["F", "8f", 0.1579, 0.1549, 0.3762], ["F", "8f", 0.177, 0.4863, 0.3783], ["F", "8f", 0.1836, 0.1723, 0.8692]], "relaxed_in": "r²SCAN", "starting_structure": "a calculated one from the Alexandria database"}, "values": {"electron_mass_mₑ": 3.6, "electron_masses_by_direction_mₑ": {"at 12° from c": 2.3, "along b": 3.8, "at 12° from the normal to the bc plane": 6.9}, "electron_density_of_states_mass_mₑ": 6.9, "effective_density_of_conduction_states_at_300_K_per_cm3": 4.5e+20, "conduction_bottom_at": "zone-boundary point k = (0.5, 0.5, 0)", "distance_to_the_next_conduction_band_of_its_spin_eV": 0.17, "hole_mass_mₑ": 47, "hole_masses_by_direction_mₑ": {"at 15° from [10−1]": 35, "along b": 39, "at 20° from [101]": "over 50"}, "hole_density_of_states_mass_mₑ": 21, "effective_density_of_valence_states_at_300_K_per_cm3": 2.4e+21, "valence_top_at": "zone-boundary point k = (0.5, 0.5, −0.5)", "distance_to_the_next_valence_band_of_its_spin_eV": 0.93}, "ground_state": {"method": "r²SCAN", "program": "dft", "energy_above_hull_meV_per_atom": 72, "magnetic_order": "antiferromagnetic"}, "notes_on_the_results": {"notes": ["Holes, whose edge lies at the zone-boundary point k = (0.5, 0.5, −0.5): 35.1 mₑ at 15° from [10−1], 39.2 along b and 100 at 20° from [101], with a harmonic mean of 47.0. Their density-of-states mass, with all bands and valleys, is 21.2 mₑ. At the edge's own wavevector, the next band of its spin lies 1.21 eV lower. Among the states within 0.1 eV of the edge, that vertical distance falls to about 0.93 eV.", "The gap of these bands, 1.05 eV, is well under HSE06's, 2.47, so their edges may be other states than the real ones, or have other shapes.", "The remaining notes are on the crystal's structure and ground state.", "The crystal's relaxation began in space group P-31c with 16 atoms in the primitive cell, and didn't keep that symmetry.", "Without a U, the gap in r²SCAN of a compound with moments on an open d shell can be several times too narrow."], "on_the_method": {"known_error": "We have no test on magnets or on bands as narrow as its electrons' and holes', whose masses depend strongly on the functional, and whose real carriers often hop as small polarons."}}, "run_times": {"this_property": ["r²SCAN single point with band energies, 5 runs (16 atoms, 240 k-points, spin-polarised): from 30 s (bands at 146 k-points) to 50 s (bands at 268 k-points) on 16 vCPUs (AMD EPYC), summing to 3.5 min.", "BoltzTraP2, band interpolation and Boltzmann transport (16 atoms, 8 bands, 681 irreducible k-points): 11 s on 4 vCPUs (AMD EPYC).", "Together these used 58 vCPU-minutes."]}}